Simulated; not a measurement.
{"fragment": "AlH2F", "formula": "AlH2F", "face": "IrAl(110)", "about": "Part of a network of reactions for the thermal atomic layer deposition of IrAl on itself. The slab was cut from the crystal at rev-vdW-DF2's lattice (a = 3.006 Å), and is 6.5 Å thick, with its lowest 50% of atoms held and Al and Ir outermost. In rev-vdW-DF2 it had the lowest surface energy, by only 1 to 3%, of 8 endings of 5 low-index faces that aren't polar, each in its smallest cell, at chemical potentials midway between those of the film's equilibria with its two neighbouring solids. In rev-vdW-DF2's tests of this slab with Cl, CO and an adatom, a finer k-mesh than the energies' moved an energy of adsorption by up to 0.04 eV (2.2%), a wider cell (where the site was the same) by 0.02 eV (1.0%), and more held layers by 0.08 eV (4.1%), where the percentages are of those energies' mean size.", "method": "Plane-wave PAW DFT. rev-vdW-DF2 made the structures and vibrations, from starts that learned potentials proposed, and r²SCAN+rVV10, optB88-vdW and RPBE are single points on those structures. optB88-vdW is close kin to rev-vdW-DF2, so their agreement shows little, and RPBE has no dispersion, so it binds large fragments too weakly. A star marks what is adsorbed. Each fragment is alone in its cell on a clean face, where a film that grows is crowded and rough. Energies are electronic, with no zero-point energy unless they say so. The slab is Al32Ir32, with its lowest 32 atoms held, in a cell of 1.02 nm² by 22.5 Å, with a dipole correction. Its k-mesh is 2×2 shifted for structures and 3×3 for energies, which are extrapolated from a Gaussian smearing of 0.2 eV. Each energy had a search for lower electronic states. rev-vdW-DF2's also tested for a magnet, and the other methods have spin only where it found one. Free molecules and solids were relaxed in rev-vdW-DF2 too, in cells and meshes of their own, and each method has one cutoff for them and the slab. Atoms count as bonded within 1.22 times the sum of their covalent radii plus 0.1 Å, and hollows of different stacking aren't told apart. Wavenumbers are with the slab held still, so by the reduced mass the stretch of a bond to one of its atoms is too low, by up to about half where that atom is much the lighter.", "search": "The learned potential PET-MAD relaxed 40 starts, which were made by docking it at random sites. It then tried 16 changes to the lowest. Another learned potential relaxed 96 more starts. DFT relaxed 6 of the proposed structures.", "known_errors": ["Against 9 binding energies of H, O and small molecules on Ru, Rh and Ir, derived from measurements, the mean absolute error was 0.33 eV (29% of the mean size) in rev-vdW-DF2, 0.49 (43%) in r²SCAN+rVV10, 0.33 (29%) in optB88-vdW and 0.29 (25%) in RPBE. In rev-vdW-DF2, all of them were too strong. RPBE's error is mostly that of NH₃ and two alkanes, which it binds too weakly or not at all. In rev-vdW-DF2, 7 differences between them of over 0.2 eV (0.61 on average) were 25% off, and 100% had the right sign. So rev-vdW-DF2 missed our pass mark (0.2 eV and 25%, with differences under 50% off and 85% right in sign). Trends between faces are barely tested. No measured case had a halogen, a precursor or a large ligand, or was on Mo or a compound.", "In all 26 whole reactions that were checked against tabulated enthalpies (of metal halides, carbonyls and RuO₄), all four methods put the way from the gaseous precursor to the film too far uphill, by a mean 1.6 to 1.9 eV a molecule (47% to 57% of the mean size). Their spread doesn't show this error, and how it's shared among the steps is unknown.", "A random 75 early fragments were searched again, about three times as hard and from another seed. In rev-vdW-DF2 that found a state over 0.1 eV lower (3% of a mean formation energy) in 6 of them, by at most 0.8 eV. The larger ones among them had had about 50 to 65 starts on PET-MAD, where later ones have 112."], "first_starts_that_became_something_else_on_PET-MAD": {"AlHF* + H*": 18, "AlF* + 2 H*": 15}, "adsorption_energy_eV": {"reaction": "AlH2F(g) → AlH2F*", "rev-vdW-DF2": -3.53, "r²SCAN+rVV10": -4.16, "optB88-vdW": -3.31, "RPBE": -3.08, "range": "1.08 eV, 31% of their mean size (0.85 eV without RPBE)", "signs": "agree"}, "formation_energy_eV": {"reaction": "Al(solid) + HF(g) + 0.5 H2(g) → AlH2F*", "rev-vdW-DF2": -3.97, "r²SCAN+rVV10": -4.48, "optB88-vdW": -3.98, "RPBE": -3.5, "range": "0.98 eV, 25% of their mean size (0.51 eV without RPBE)", "signs": "agree"}, "desorption": {"about": "Whole, by detailed balance with an ideal gas, assuming that every collision sticks with no barrier, on 15 sites a nm². It may react sooner. The adsorbate's atoms vibrate harmonically on a rigid slab, with imaginary modes and those under 50 cm⁻¹ raised to that, which understates the entropy of what is loosely bound.", "°C": [200, 300, 400], "rev-vdW-DF2_zero_point_change_on_adsorbing_eV": 0.05, "free_energy_of_adsorption_at_10_Pa_eV": {"rev-vdW-DF2": [-2.28, -2.04, -1.79], "r²SCAN+rVV10": [-2.91, -2.66, -2.42], "optB88-vdW": [-2.07, -1.82, -1.58], "RPBE": [-1.84, -1.59, -1.35]}, "log10_rate_constant_per_s": {"rev-vdW-DF2": [-20.2, -13.9, -9.4], "r²SCAN+rVV10": [-26.9, -19.4, -14.2], "optB88-vdW": [-17.9, -12.0, -7.8], "RPBE": [-15.5, -10.0, -6.1], "range": [11.4, 9.4, 8.1], "range_without_RPBE": [9.0, 7.4, 6.4]}}, "in_rev-vdW-DF2": {"bonded": "Al to 2 Al and 2 Ir; H to 1 Ir (×2)", "bonds_to_the_slab_Å": {"Al1–Ir(s)": [2.42, 2.42], "Al1–Al(s)": [2.8, 3.1], "H3–Ir(s)": [1.65], "H4–Ir(s)": [1.65]}, "own_bonds_Å": {"Al1–F2": 1.65}, "bader_charge_e": 0.87, "bader_charges_e": {"Al1": 2.14, "F2": -0.86, "H3": -0.2, "H4": -0.2}, "work_function_eV": {"clean": 5.22, "with_it": 5.33}, "d_band_centre_of_the_bonded_atoms_when_clean_eV": -1.69, "largest_move_of_a_slab_atom_Å": 0.21, "wavenumbers_cm-1": "63 109 157 254 266 317 332 556 558 850 1930 1934", "poses_and_their_eV_above_it_on_the_structures_mesh": [["Al to 2 Al and 2 Ir; H to 1 Ir (×2)", 0.0], ["Al to 2 Al and 2 Ir; F to 1 Al; H to 1 Ir", 0.29], ["Al to 2 Al and 2 Ir; H to 1 Al; H to 1 Ir", 0.51], ["Al to 2 Al and 1 Ir; F to 1 Al; H to 1 Al", 1.47]], "structure_Å": "Al1 0.00 0.00 1.81; F2 -0.02 0.02 3.46; H3 -1.72 -1.18 1.45; H4 0.53 2.02 1.45; Al(s) -1.98 1.40 -0.13; Al(s) 1.66 -1.17 -0.12; Ir(s) 0.74 1.37 -0.05; Ir(s) -1.05 -1.16 -0.05"}, "notes_on_the_results": {"doubts": ["It is 1.47 eV higher in rev-vdW-DF2 in the lowest pose found with no bond past the usual limit."]}, "run_times": ["a search for a fragment's poses with the learned potential PET-MAD (68 atoms): 117 s on 16 vCPUs (AMD EPYC).", "relaxations with a learned potential, and not DFT (68 atoms): 10 s on one shared H100.", "rev-vdW-DF2 relaxation of a slab, 7 runs (64 to 68 atoms): 17 to 107 s each on 16 vCPUs (AMD EPYC, Intel Xeon).", "rev-vdW-DF2 single point on a slab, with a search for lower electronic states, 3 runs (64 to 68 atoms): 18 to 173 s each on 16 vCPUs (AMD EPYC).", "r²SCAN+rVV10 single point on a slab, with a search for lower electronic states, 2 runs (64 to 68 atoms): 67 to 89 s each on 16 vCPUs (AMD EPYC).", "optB88-vdW single point on a slab, with a search for lower electronic states, 2 runs (64 to 68 atoms): 24 to 63 s each on 16 vCPUs (AMD EPYC, Intel Xeon).", "RPBE single point on a slab, with a search for lower electronic states, 2 runs (64 to 68 atoms): 18 to 20 s each on 16 vCPUs (AMD EPYC).", "rev-vdW-DF2 force constants of an adsorbate by finite differences in the DFT code (68 atoms): 158 s on 16 vCPUs (AMD EPYC)."]}